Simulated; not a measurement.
{"formula": "C7H9ClN4O4S", "space_group": "P-1", "property": "band gap", "method": {"name": "HSE06, without phonons or spin–orbit coupling, but for the values that name the coupling", "program": "dft", "known_error": ""}, "notes": ["Coordinates of k are in the reciprocal axes of the conventional cell."], "values": {"band_gap_eV": 2.74, "gap_type": "indirect", "valence_top_at": "zone-boundary point k = (0.5, −0.5, 0)", "conduction_bottom_at": "zone-boundary point k = (0, 0.5, 0)", "least_direct_gap_eV": 2.83, "least_direct_gap_at": "zone-boundary point k = (0, 0.5, 0)", "band_gap_with_spin_orbit_eV": 2.74}, "structure": {"cell": {"a": 7.476, "b": 8.55, "c": 8.852, "alpha": 104.44, "beta": 100.24, "gamma": 101.06}, "sites": [["C", "2i", 0.1297, 0.4902, 0.2661], ["C", "2i", 0.1488, 0.3621, 0.143], ["C", "2i", 0.1857, 0.796, 0.3937], ["C", "2i", 0.194, 0.6546, 0.2685], ["C", "2i", 0.2306, 0.3989, 0.0223], ["C", "2i", 0.2899, 0.5635, 0.0274], ["C", "2i", 0.3372, 0.2307, 0.495], ["H", "2i", 0.0668, 0.4647, 0.3611], ["H", "2i", 0.1015, 0.2335, 0.1404], ["H", "2i", 0.1148, 0.7737, 0.4865], ["H", "2i", 0.1929, 0.0641, 0.5917], ["H", "2i", 0.2474, 0.3026, 0.9242], ["H", "2i", 0.3123, 0.8054, 0.1477], ["H", "2i", 0.352, 0.6046, 0.9383], ["H", "2i", 0.4336, 0.1352, 0.2996], ["H", "2i", 0.4971, 0.3534, 0.3779], ["O", "2i", 0.0866, 0.9714, 0.7486], ["O", "2i", 0.2156, 0.9802, 0.016], ["O", "2i", 0.2698, 0.7841, 0.7978], ["O", "2i", 0.4131, 0.0716, 0.8561], ["N", "2i", 0.2567, 0.075, 0.5002], ["N", "2i", 0.2642, 0.9416, 0.3882], ["N", "2i", 0.2691, 0.6842, 0.147], ["N", "2i", 0.4274, 0.2398, 0.3807], ["S", "2i", 0.3129, 0.3963, 0.6327], ["Cl", "2i", 0.2475, 0.9516, 0.8563]], "relaxed_in": "r²SCAN+rVV10", "starting_structure": "a measured one from the Crystallography Open Database"}, "ground_state": {"method": "r²SCAN+rVV10", "program": "dft", "energy_above_hull_meV_per_atom": 526, "band_gap_eV": 2.05, "magnetic_order": "none"}, "notes_on_the_results": {"notes": ["Spin–orbit coupling doesn't change the gap in r²SCAN on this structure, and so is taken not to change HSE06's."]}, "run_times": {"this_property": ["HSE06 single point with band energies (52 atoms, 18 k-points, bands at 7 k-points): 43 s on 32 vCPUs (Intel Xeon).", "r²SCAN single point, 2 runs (52 atoms): 9 s (18 k-points) and 48 s (96 k-points) on 16 vCPUs.", "r²SCAN single point with band energies, 3 runs (52 atoms, 18 k-points): from 9 s (bands at 30 k-points) to 23 s (bands at 92 k-points) on 16 vCPUs, summing to 44 s.", "r²SCAN+SOC single point with band energies (52 atoms, 18 k-points, with a search for the band edges over many further k-points): 17 s on 16 vCPUs (AMD EPYC).", "Together these used 54 vCPU-minutes.", "Of these, the runs added for a study of the band edges with spin–orbit coupling (methods run: r²SCAN, r²SCAN+SOC) used 31 vCPU-minutes.", "A calculation may also rest on runs that weren't added for it."]}}